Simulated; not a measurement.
{"formula": "Ni2RhPt3", "space_group": "P4/mmm", "property": "magnetic moments under pressure", "method": {"name": "r²SCAN, from cells of slightly less and more volume with the shape and atoms relaxed, at 0 K", "program": "dft", "known_error": "In our tests of r²SCAN on three strongly magnetic metals, the net moment's fall with pressure was within 12% of the measured one in two of them, but three times too small in YFe₂, and in 29 crystals whose d ln m/d ln V was 1 or more, another meta-GGA found no magnetic order in half, and typically differed by a factor of two in the rest."}, "notes": ["The values leave out spin–orbit coupling.", "The remaining notes are on the crystal's structure and ground state.", "The magnetic orders were compared without spin–orbit coupling, which is strong on Rh, and can change which is lowest.", "r²SCAN can give a metal moments that are too large, or that the real one lacks, and can choose the wrong order."], "values": {"log_moment_slope_with_log_volume": 1.2, "hydrostatic_bulk_modulus_GPa": 241}, "structure": {"cell": {"a": 2.714, "c": 11.114}, "sites": [["Ni", "2g", 0, 0, 0.3393], ["Rh", "1a", 0, 0, 0], ["Pt", "1d", 0.5, 0.5, 0.5], ["Pt", "2h", 0.5, 0.5, 0.1789]], "relaxed_in": "r²SCAN", "starting_structure": "a calculated one from the Alexandria database"}, "ground_state": {"method": "r²SCAN", "program": "dft", "energy_above_hull_meV_per_atom": 11, "magnetic_order": "ferromagnetic"}, "notes_on_the_results": {"notes": ["With 2% less and more volume (steps of 0.02 in ln V), and the shape and atoms relaxed, in the same magnetic order, the pressure changes by +5.07 and −4.57 GPa, which is a bulk modulus of 241 GPa. Each 1% of volume changes a by 0.31% and c by 0.39%.", "The integral of the spin density's size, which is 0.75 μB per atom, changes by −2.53% when squeezed and by +2.25% when stretched, so d ln m/d ln V is 1.20. The net moment changes by −0.092 and +0.081 μB per formula unit."]}, "run_times": {"this_property": ["r²SCAN relaxation in a fixed cell, 5 runs (6 atoms, 972 k-points, spin-polarised): from 14 s to 18 s (both of those: 3 steps) on 16 vCPUs (AMD EPYC), summing to 74 s."]}}